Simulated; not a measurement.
{"material": "amorphous Hf₀.₈Si₀.₂O₁.₄₅N₀.₃₆ on monolayer MoTe₂", "family": "amorphous insulators on monolayer channels", "design": {"channel": "MoTe2", "host": "Hf", "guest": "Si", "share": 0.2, "nitrogen": 0.2}, "what": "one periodic stack of amorphous Hf₀.₈Si₀.₂O₁.₄₅N₀.₃₆ and monolayer MoTe₂, with two interfaces", "formula": "Hf40Mo12H8N18O77Si10Te24", "method": "A stack is periodic, with one perfect trigonal prismatic sheet of 12 formula units between the two faces of a film of the insulator. The film was melted and quenched alone by the learned potential PET-MAD, with every mass set to 25 u, and four hydrogens on each face, which extra anions balance (two H₂O in an oxide). Restraints kept it within 21 Å, the anions apart, and each hydrogen on an anion near its face. That potential, with D3's dispersion, laid the sheet on the film and set the stack's height. Then r²SCAN+rVV10 relaxed its atoms for up to about eight steps at Γ, and r²SCAN at one other k-point lined up the sheet and the film's middle by the potentials at their atoms. The insulator's edges are medians over 6 cells of the glass alone, which PET-MAD quenched and r²SCAN relaxed. They are from PBE0 with 1/ε∞ of exact exchange, in one snapshot of PET-MAD's zero-point and 300 K vibrations. The sheet is cut from the 2H crystal, as r²SCAN+rVV10 relaxes that. Its edges are the free sheet's in HSE06, each moved as spin–orbit coupling moves r²SCAN's. The code is our DFT code, but for the crystal, the spin–orbit shifts and the glass's ε∞, which are VASP's.", "check_against_measurements": {"summary": "This method failed its check, against 20 barriers for holes by photoemission on MoS₂ and WS₂ of one or more layers. A change of insulator was 1.31 eV off (root mean square), where 0.5 was allowed and predicting no change gives 1.28. The values were 1.0 eV off, and the worst, one each of TiO₂ and ZnO, 2.5 eV. Three changes of channel on silica were 0.95 eV off, against 0.57. Six conduction edges by internal photoemission were from 0.4 eV too low to 1.4 eV too high. These figures are from before hydrogen was tethered to the anions in the melt. The channel's gap, which the barrier for electrons subtracts, is unchecked, as are the density, the permittivity and the bonds.", "properties": {}}, "caveats": ["The barriers rest on the dipoles of the film's faces, which the potential and the assumed amount of hydrogen set, and the standard errors leave that out. The potential feels no long-range field, and nothing keeps a film unpolarised. So a stack's barriers are for the film's middle, between faces whose own can differ by 2 eV. An insulator that is grown on a sheet may meet it quite differently, and its screening of the sheet's gap isn't included.", "A stack has a gap if r²SCAN gives it over 0.3 eV at its one k-point. The others are averaged in, and the mean is unsound if they are the majority.", "By our own rule, a cell is partly crystallised if its cations' strongest Bragg peak is over half a perfect crystal's. Glassy ones have 0.15 to 0.4 of it, and some lie between.", "The hybrid's gaps of these glasses can miss those of real films by about 2 eV either way. Silica's is 9.9 eV against a measured 8.9 (Afanas'ev and Stesmans, 2000).", "The quick quench leaves defects in some films, such as molecules of water, or silicon with under four anions."], "this_stack": {"electron_barrier_ev": 2.059, "hole_barrier_ev": 1.857, "r2scan_gap_at_one_k_point_ev": 1.482}, "mean_of_all_stacks": {"electron_barrier_ev": 1.583, "hole_barrier_ev": 2.334, "percent_with_a_gap": 100.0}, "partly_crystallised": false, "strongest_bragg_peak_of_the_cations": 0.205, "closest_pair_across_without_hydrogen": {"atoms": "Te–O", "angstrom": 2.9}, "hydrogens_on_no_anion": 0, "oxygens_with_two_or_more_hydrogens": 0, "silicons_with_under_four_anions": 0, "quench_ps": 13.8, "structure_from_learned_potential": {"lattice_angstrom": [[12.271, 0.0, 0.0], [-6.135, 10.627, 0.0], [0.0, 0.0, 22.615]], "sites_fractional": [["Mo", 0.0998, 0.6365, 0.0691], ["Te", 0.7668, 0.3046, 0.9881], ["Te", 0.7697, 0.3046, 0.1472], ["Mo", 0.2674, 0.9713, 0.0688], ["Te", 0.9291, 0.6382, 0.9925], ["Te", 0.9327, 0.6411, 0.146], ["Mo", 0.1016, 0.1391, 0.0668], ["Te", 0.7666, 0.8044, 0.9872], ["Te", 0.7656, 0.8058, 0.1475], ["Mo", 0.269, 0.4741, 0.0675], ["Te", 0.9343, 0.1379, 0.9873], ["Te", 0.9357, 0.1381, 0.146], ["Mo", 0.4359, 0.8051, 0.069], ["Te", 0.1005, 0.4704, 0.9887], ["Te", 0.1015, 0.4705, 0.1475], ["Mo", 0.4336, 0.3035, 0.0683], ["Te", 0.1009, 0.9712, 0.9882], ["Te", 0.1018, 0.9746, 0.1475], ["Mo", 0.6008, 0.6379, 0.0677], ["Te", 0.2687, 0.3066, 0.988], ["Te", 0.2674, 0.3066, 0.1457], ["Mo", 0.7674, 0.9714, 0.0671], ["Te", 0.4356, 0.6396, 0.988], ["Te", 0.4345, 0.6378, 0.1477], ["Mo", 0.6009, 0.1385, 0.0687], ["Te", 0.267, 0.8014, 0.9909], ["Te", 0.2679, 0.8043, 0.1482], ["Mo", 0.763, 0.4688, 0.0689], ["Te", 0.4341, 0.1366, 0.9889], ["Te", 0.4336, 0.1377, 0.1481], ["Mo", 0.9326, 0.809, 0.0685], ["Te", 0.5975, 0.4679, 0.9886], ["Te", 0.5974, 0.4699, 0.1482], ["Mo", 0.9345, 0.3046, 0.0673], ["Te", 0.6006, 0.9723, 0.9887], ["Te", 0.6027, 0.9722, 0.148], ["O", 0.6593, 0.8549, 0.8124], ["N", 0.5548, 0.0909, 0.5675], ["Hf", 0.411, 0.7854, 0.3619], ["O", 0.8088, 0.0224, 0.4558], ["Hf", 0.5582, 0.1117, 0.368], ["Si", 0.3756, 0.6431, 0.4734], ["O", 0.446, 0.6573, 0.4088], ["O", 0.5056, 0.4749, 0.375], ["O", 0.1971, 0.1859, 0.3683], ["Hf", 0.2159, 0.4912, 0.6508], ["O", 0.6099, 0.2889, 0.6272], ["O", 0.2829, 0.266, 0.7067], ["O", 0.129, 0.6689, 0.5456], ["Si", 0.8331, 0.9555, 0.3982], ["Hf", 0.2022, 0.2025, 0.7822], ["O", 0.583, 0.0521, 0.4468], ["Hf", 0.5157, 0.8889, 0.7656], ["Hf", 0.9947, 0.0965, 0.4938], ["N", 0.0421, 0.4642, 0.7045], ["Hf", 0.515, 0.8173, 0.6215], ["O", 0.6807, 0.5816, 0.4837], ["O", 0.9495, 0.7741, 0.6906], ["N", 0.8774, 0.8405, 0.8222], ["O", 0.4555, 0.5994, 0.5169], ["O", 0.3635, 0.9327, 0.3757], ["O", 0.4864, 0.5437, 0.8277], ["N", 0.9874, 0.4299, 0.4494], ["Hf", 0.5816, 0.6625, 0.3517], ["O", 0.5029, 0.7495, 0.7128], ["Hf", 0.3968, 0.0665, 0.8053], ["O", 0.9289, 0.9233, 0.6048], ["O", 0.4589, 0.2054, 0.381], ["O", 0.1668, 0.5562, 0.8086], ["O", 0.2143, 0.9973, 0.7542], ["Hf", 0.2553, 0.3263, 0.3056], ["O", 0.8246, 0.5219, 0.7318], ["O", 0.7237, 0.8117, 0.3876], ["Hf", 0.8949, 0.1024, 0.6499], ["Hf", 0.003, 0.4956, 0.5335], ["O", 0.054, 0.7159, 0.2821], ["O", 0.3258, 0.879, 0.581], ["O", 0.4179, 0.3467, 0.2787], ["O", 0.2575, 0.9172, 0.8641], ["O", 0.3271, 0.5122, 0.7224], ["O", 0.6889, 0.2707, 0.7273], ["O", 0.238, 0.4752, 0.2756], ["O", 0.1687, 0.7418, 0.6585], ["O", 0.6247, 0.2528, 0.2956], ["O", 0.9271, 0.7668, 0.4944], ["Hf", 0.2899, 0.3819, 0.5144], ["Si", 0.1089, 0.4018, 0.4427], ["O", 0.6124, 0.3033, 0.4885], ["Hf", 0.881, 0.5432, 0.8228], ["O", 0.035, 0.051, 0.7793], ["N", 0.9752, 0.9636, 0.4182], ["Hf", 0.8391, 0.9894, 0.7906], ["Hf", 0.6987, 0.6981, 0.8197], ["Hf", 0.5397, 0.396, 0.447], ["O", 0.9066, 0.4889, 0.6205], ["O", 0.1081, 0.0402, 0.5292], ["O", 0.8242, 0.1787, 0.2671], ["O", 0.83, 0.945, 0.7029], ["O", 0.338, 0.1983, 0.6033], ["Hf", 0.3004, 0.9441, 0.6853], ["Hf", 0.7975, 0.7836, 0.6571], ["Si", 0.1574, 0.5141, 0.3202], ["O", 0.1811, 0.9793, 0.3311], ["Si", 0.9424, 0.3854, 0.6479], ["O", 0.8972, 0.1148, 0.5594], ["O", 0.5038, 0.7338, 0.304], ["O", 0.8567, 0.5234, 0.5042], ["Hf", 0.2069, 0.7378, 0.8225], ["N", 0.2669, 0.3789, 0.6046], ["Si", 0.0828, 0.0023, 0.5994], ["Hf", 0.4335, 0.9527, 0.5062], ["O", 0.7588, 0.2387, 0.3781], ["O", 0.0409, 0.6295, 0.8823], ["O", 0.1545, 0.896, 0.4382], ["Hf", 0.4882, 0.2159, 0.5576], ["Hf", 0.1748, 0.8207, 0.3566], ["O", 0.966, 0.74, 0.3829], ["N", 0.6123, 0.7179, 0.6237], ["Si", 0.8186, 0.6304, 0.5155], ["Hf", 0.539, 0.3914, 0.835], ["O", 0.9867, 0.2191, 0.7164], ["N", 0.1083, 0.2737, 0.4739], ["Hf", 0.8212, 0.3222, 0.2993], ["O", 0.8592, 0.1537, 0.8211], ["O", 0.5741, 0.2472, 0.8326], ["O", 0.8821, 0.0417, 0.339], ["O", 0.5548, 0.8821, 0.5361], ["O", 0.0086, 0.4599, 0.3017], ["Hf", 0.0489, 0.0392, 0.3196], ["O", 0.1194, 0.1833, 0.2638], ["Hf", 0.591, 0.4019, 0.3122], ["O", 0.3439, 0.2782, 0.4564], ["Hf", 0.5865, 0.5773, 0.5654], ["Si", 0.2563, 0.2489, 0.6371], ["N", 0.0456, 0.7091, 0.7784], ["N", 0.236, 0.5115, 0.4827], ["Si", 0.2343, 0.7328, 0.5967], ["N", 0.8719, 0.3759, 0.8207], ["Hf", 0.6551, 0.4082, 0.6948], ["O", 0.5368, 0.0275, 0.8285], ["N", 0.3195, 0.6622, 0.6123], ["Hf", 0.7115, 0.0698, 0.531], ["O", 0.9327, 0.8643, 0.2816], ["O", 0.3919, 0.7294, 0.8378], ["O", 0.7821, 0.6472, 0.5832], ["N", 0.3295, 0.8655, 0.7636], ["Si", 0.0031, 0.8466, 0.4373], ["Hf", 0.7094, 0.1979, 0.8037], ["O", 0.1523, 0.4118, 0.3723], ["O", 0.1022, 0.1348, 0.6319], ["Hf", 0.0118, 0.3451, 0.7835], ["O", 0.4807, 0.3999, 0.5336], ["Hf", 0.996, 0.6296, 0.6954], ["O", 0.4482, 0.1062, 0.7167], ["N", 0.1727, 0.3395, 0.8168], ["O", 0.7977, 0.4878, 0.2736], ["N", 0.6986, 0.6752, 0.7323], ["O", 0.3721, 0.0787, 0.4913], ["O", 0.5501, 0.9667, 0.3192], ["Hf", 0.8798, 0.6966, 0.3032], ["Hf", 0.3094, 0.5198, 0.8094], ["Hf", 0.7878, 0.3521, 0.4496], ["O", 0.6783, 0.0567, 0.7392], ["O", 0.0469, 0.4006, 0.5953], ["O", 0.5613, 0.4848, 0.6429], ["N", 0.3399, 0.207, 0.8391], ["O", 0.3673, 0.7723, 0.4623], ["N", 0.7183, 0.5407, 0.8479], ["O", 0.7974, 0.2555, 0.5154], ["Hf", 0.0221, 0.8706, 0.7673], ["Hf", 0.6231, 0.127, 0.6616], ["O", 0.6865, 0.6066, 0.3011], ["O", 0.5286, 0.4001, 0.75], ["Hf", 0.2866, 0.1078, 0.4169], ["O", 0.7001, 0.0115, 0.6227], ["N", 0.2279, 0.6726, 0.34], ["O", 0.4783, 0.9349, 0.6729], ["O", 0.8296, 0.2403, 0.6455], ["O", 0.693, 0.4256, 0.3895], ["Hf", 0.5258, 0.594, 0.7011], ["O", 0.1654, 0.9553, 0.6325], ["H", 0.6116, 0.9675, 0.2924], ["H", 0.8467, 0.1259, 0.2916], ["H", 0.0551, 0.6371, 0.2785], ["H", 0.7951, 0.4896, 0.2306], ["H", 0.2181, 0.9316, 0.8978], ["H", 0.4484, 0.7553, 0.8711], ["H", 0.3039, 0.1854, 0.881], ["H", 0.0475, 0.5656, 0.9043]]}, "structure_after_r2scan": {"lattice_angstrom": [[12.271, 0.0, 0.0], [-6.135, 10.627, 0.0], [0.0, 0.0, 22.615]], "sites_fractional": [["Mo", 0.0693, 0.5903, 0.0643], ["Te", 0.7334, 0.2557, 0.984], ["Te", 0.7375, 0.2613, 0.1433], ["Mo", 0.2338, 0.9251, 0.0651], ["Te", 0.8963, 0.5896, 0.9872], ["Te", 0.8997, 0.5944, 0.1391], ["Mo", 0.0686, 0.0914, 0.0637], ["Te", 0.7326, 0.7599, 0.9827], ["Te", 0.7334, 0.7589, 0.143], ["Mo", 0.2335, 0.4271, 0.0641], ["Te", 0.9017, 0.0918, 0.9839], ["Te", 0.9025, 0.0921, 0.1431], ["Mo", 0.4067, 0.761, 0.0661], ["Te", 0.0679, 0.4256, 0.9832], ["Te", 0.0676, 0.4245, 0.1447], ["Mo", 0.4017, 0.26, 0.0649], ["Te", 0.0698, 0.9267, 0.9833], ["Te", 0.0675, 0.9264, 0.1442], ["Mo", 0.5682, 0.5906, 0.0629], ["Te", 0.2342, 0.2598, 0.9852], ["Te", 0.2348, 0.2605, 0.1429], ["Mo", 0.7334, 0.9257, 0.0637], ["Te", 0.4006, 0.593, 0.9848], ["Te", 0.403, 0.5909, 0.1445], ["Mo", 0.5694, 0.0907, 0.0658], ["Te", 0.2399, 0.7594, 0.9876], ["Te", 0.2359, 0.7582, 0.1447], ["Mo", 0.728, 0.4212, 0.0632], ["Te", 0.4037, 0.0929, 0.9872], ["Te", 0.4009, 0.092, 0.145], ["Mo", 0.9008, 0.7637, 0.0626], ["Te", 0.5632, 0.422, 0.983], ["Te", 0.5671, 0.4255, 0.1443], ["Mo", 0.9032, 0.2601, 0.0635], ["Te", 0.5682, 0.9264, 0.9844], ["Te", 0.5712, 0.9264, 0.1463], ["O", 0.68, 0.8805, 0.8138], ["N", 0.5689, 0.1034, 0.571], ["Hf", 0.4097, 0.7882, 0.3598], ["O", 0.811, 0.0267, 0.4574], ["Hf", 0.5527, 0.1112, 0.3678], ["Si", 0.3784, 0.6532, 0.4741], ["O", 0.4408, 0.6589, 0.4083], ["O", 0.5038, 0.4772, 0.3779], ["O", 0.1937, 0.1717, 0.3695], ["Hf", 0.2271, 0.5047, 0.6525], ["O", 0.6298, 0.3048, 0.6279], ["O", 0.2925, 0.285, 0.7095], ["O", 0.1435, 0.6903, 0.547], ["Si", 0.8288, 0.9552, 0.3993], ["Hf", 0.2146, 0.2216, 0.7859], ["O", 0.5803, 0.0602, 0.4472], ["Hf", 0.5329, 0.906, 0.7679], ["Hf", 0.0015, 0.1078, 0.4918], ["N", 0.0561, 0.4698, 0.7048], ["Hf", 0.5251, 0.8276, 0.6253], ["O", 0.692, 0.5937, 0.4853], ["O", 0.9606, 0.7888, 0.6896], ["N", 0.8958, 0.8588, 0.8224], ["O", 0.458, 0.6042, 0.5161], ["O", 0.363, 0.9361, 0.3667], ["O", 0.5017, 0.5658, 0.8188], ["N", 0.9931, 0.4412, 0.4486], ["Hf", 0.5772, 0.6627, 0.3514], ["O", 0.5177, 0.7635, 0.7164], ["Hf", 0.4112, 0.086, 0.8046], ["O", 0.9403, 0.9379, 0.6027], ["O", 0.4588, 0.2108, 0.3861], ["O", 0.1777, 0.5751, 0.8093], ["O", 0.23, 0.0183, 0.7519], ["Hf", 0.2459, 0.3216, 0.3092], ["O", 0.8367, 0.5388, 0.7336], ["O", 0.7162, 0.8113, 0.3901], ["Hf", 0.9096, 0.1142, 0.6501], ["Hf", 0.0217, 0.5156, 0.5322], ["O", 0.0359, 0.6997, 0.2813], ["O", 0.3421, 0.895, 0.5878], ["O", 0.4092, 0.344, 0.2825], ["O", 0.2683, 0.9353, 0.8631], ["O", 0.3375, 0.5302, 0.7228], ["O", 0.7077, 0.2869, 0.7284], ["O", 0.2293, 0.468, 0.2737], ["O", 0.1824, 0.7542, 0.6619], ["O", 0.6173, 0.249, 0.2978], ["O", 0.9424, 0.7776, 0.4963], ["Hf", 0.2998, 0.3997, 0.5169], ["Si", 0.1142, 0.4121, 0.4434], ["O", 0.6215, 0.3162, 0.4912], ["Hf", 0.8927, 0.5666, 0.8242], ["O", 0.0494, 0.0706, 0.7857], ["N", 0.9708, 0.9635, 0.4176], ["Hf", 0.8574, 0.023, 0.7888], ["Hf", 0.7173, 0.7246, 0.821], ["Hf", 0.5511, 0.4114, 0.4501], ["O", 0.9212, 0.5058, 0.6218], ["O", 0.1229, 0.0604, 0.5275], ["O", 0.8217, 0.1809, 0.2653], ["O", 0.8478, 0.9592, 0.7029], ["O", 0.3536, 0.211, 0.6094], ["Hf", 0.3166, 0.9617, 0.685], ["Hf", 0.8074, 0.7977, 0.6577], ["Si", 0.1562, 0.5153, 0.3188], ["O", 0.1599, 0.9572, 0.3104], ["Si", 0.9564, 0.4007, 0.6473], ["O", 0.9115, 0.129, 0.5591], ["O", 0.4991, 0.7316, 0.3028], ["O", 0.8681, 0.5348, 0.5057], ["Hf", 0.2205, 0.7583, 0.8221], ["N", 0.2765, 0.39, 0.6061], ["Si", 0.0945, 0.0154, 0.598], ["Hf", 0.4453, 0.965, 0.5106], ["O", 0.759, 0.2448, 0.379], ["O", 0.0535, 0.6553, 0.8828], ["O", 0.1606, 0.9143, 0.4309], ["Hf", 0.5041, 0.231, 0.5618], ["Hf", 0.1717, 0.8255, 0.3492], ["O", 0.9667, 0.742, 0.3842], ["N", 0.6206, 0.7277, 0.6259], ["Si", 0.8301, 0.6419, 0.5173], ["Hf", 0.5525, 0.411, 0.8357], ["O", 0.9814, 0.2144, 0.7246], ["N", 0.1171, 0.2861, 0.4744], ["Hf", 0.8165, 0.3214, 0.2998], ["O", 0.8735, 0.1789, 0.8279], ["O", 0.5884, 0.2679, 0.8316], ["O", 0.8753, 0.0386, 0.3393], ["O", 0.5651, 0.893, 0.5389], ["O", 0.0049, 0.4579, 0.3033], ["Hf", 0.0413, 0.0303, 0.3183], ["O", 0.1098, 0.1807, 0.2671], ["Hf", 0.5826, 0.3976, 0.3143], ["O", 0.3498, 0.2947, 0.4599], ["Hf", 0.5964, 0.5892, 0.568], ["Si", 0.2691, 0.2621, 0.6399], ["N", 0.0592, 0.7296, 0.7774], ["N", 0.2354, 0.5253, 0.4856], ["Si", 0.2469, 0.7472, 0.5995], ["N", 0.8858, 0.4001, 0.8231], ["Hf", 0.6698, 0.4212, 0.6958], ["O", 0.5506, 0.0471, 0.829], ["N", 0.3317, 0.6752, 0.6132], ["Hf", 0.724, 0.0773, 0.5338], ["O", 0.9114, 0.852, 0.2831], ["O", 0.4071, 0.7499, 0.8386], ["O", 0.7924, 0.6599, 0.5847], ["N", 0.3447, 0.8857, 0.764], ["Si", 0.0072, 0.8528, 0.436], ["Hf", 0.7238, 0.2179, 0.8065], ["O", 0.1593, 0.4193, 0.3732], ["O", 0.1155, 0.1466, 0.6336], ["Hf", 0.0236, 0.3633, 0.787], ["O", 0.489, 0.4112, 0.5367], ["Hf", 0.0056, 0.6499, 0.6952], ["O", 0.466, 0.1247, 0.7161], ["N", 0.187, 0.3605, 0.8189], ["O", 0.7871, 0.48, 0.2731], ["N", 0.7145, 0.693, 0.7337], ["O", 0.3796, 0.0889, 0.4985], ["O", 0.5624, 0.9691, 0.3236], ["Hf", 0.8698, 0.6897, 0.3065], ["Hf", 0.3225, 0.5418, 0.8097], ["Hf", 0.794, 0.3595, 0.4503], ["O", 0.7015, 0.0734, 0.743], ["O", 0.06, 0.4178, 0.5939], ["O", 0.5754, 0.4979, 0.6448], ["N", 0.3551, 0.2258, 0.8398], ["O", 0.3775, 0.7861, 0.4634], ["N", 0.7287, 0.5612, 0.8507], ["O", 0.8021, 0.2583, 0.513], ["Hf", 0.0367, 0.8914, 0.7665], ["Hf", 0.6412, 0.1419, 0.6635], ["O", 0.6768, 0.6004, 0.3012], ["O", 0.5433, 0.4171, 0.7498], ["Hf", 0.2941, 0.1251, 0.4288], ["O", 0.7167, 0.0234, 0.6247], ["N", 0.2277, 0.6746, 0.3366], ["O", 0.4984, 0.9515, 0.677], ["O", 0.8457, 0.2543, 0.6446], ["O", 0.695, 0.4329, 0.3902], ["Hf", 0.5382, 0.6014, 0.707], ["O", 0.1746, 0.9644, 0.6303], ["H", 0.6313, 0.9735, 0.301], ["H", 0.8458, 0.1286, 0.2892], ["H", 0.0334, 0.6187, 0.28], ["H", 0.7916, 0.491, 0.2303], ["H", 0.2258, 0.9484, 0.8959], ["H", 0.4607, 0.7774, 0.8732], ["H", 0.3247, 0.2049, 0.8826], ["H", 0.059, 0.5863, 0.9004]]}, "definitions": "The barrier for holes is the channel's valence edge less the insulator's, and that for electrons is the insulator's conduction edge less the channel's. By our own rule, the glass's valence edge passes over one filled level for every 20 anions, which in oxides usually puts it 0.2 to 0.7 eV under the highest, and with nitrogen can put it further. Its conduction edge passes over up to as many empty levels that are spread over fewer than ten atoms.", "run_times": ["r²SCAN and HSE06 on the channel in our DFT code, 2 runs (3 to 12 atoms): 17 to 235 s each on 16 vCPUs (AMD EPYC, Intel Xeon).", "melt, quench and vibrations of the glass with PET-MAD, 6 runs (99 atoms): 924 to 2,653 s each on 4 vCPUs (AMD EPYC, Intel Xeon).", "r²SCAN relaxation of the glass in our DFT code, 6 runs (99 atoms): 152 to 981 s each on 16 vCPUs (AMD EPYC, Intel Xeon).", "levels of the glass in our DFT code, once with HSE06 and twice with dielectric-dependent PBE0, 6 runs (99 atoms): 371 to 793 s each on 16 vCPUs (AMD EPYC, Intel Xeon).", "melt and quench of the film with PET-MAD, 16 runs (153 atoms): 933 to 1,965 s each on 4 vCPUs (AMD EPYC, Intel Xeon).", "relaxation of the sheet on the film with PET-MAD and D3, 16 runs (189 atoms): 370 to 1,001 s each on 4 vCPUs (AMD EPYC, Intel Xeon).", "r²SCAN+rVV10 relaxation of the stack in our DFT code, 16 runs (189 atoms): 131 to 478 s each on 16 vCPUs (AMD EPYC, Intel Xeon)."]}